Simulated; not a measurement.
{"title": "Co-reactant's ligand exchange, on hydroxylated monoclinic HfO₂(001), with 7.6 bridging OH per nm²: first TiCl₄ binds at O–H and loses Cl as HCl; and in this step H₂O replaces the grafted group's Cl with OH, releasing HCl", "sort": "co-reactant's ligand exchange", "process": "Steps of this sort occur in a co-reactant's half-cycle of atomic layer deposition. These molecules and this surface are one of many combinations that were calculated for comparison, and need not be a working process.", "equation": "O–TiCl₃* + H₂O → O–TiCl₂(OH)* + HCl", "notation": "A star marks what is bound to the surface. The atoms before a grafted atom count the surface's hydrogens that its ligands have taken, and it may be bonded to more.", "surface": "hydroxylated monoclinic HfO₂(001), with 7.6 bridging OH per nm², carrying the product of O–H* + TiCl₄ → O–TiCl₃* + HCl. Its Ti atom is bonded to two O and one OH of the face's own", "molecules": ["TiCl₄, titanium tetrachloride", "H₂O, water", "HCl, hydrogen chloride"], "series": [{"series": "on several surfaces: first TiCl₄ binds at X–H and loses Cl as HCl; and in this step H₂O replaces the grafted group's Cl with OH, releasing HCl", "what_changes": "the surface", "here": "hydroxylated monoclinic HfO₂(001), with 7.6 bridging OH per nm²"}, {"series": "on hydroxylated monoclinic HfO₂(001), with 7.6 bridging OH per nm²: first MCl₄ binds at O–H and loses Cl as HCl; and in this step H₂O replaces the grafted group's Cl with OH, releasing HCl", "what_changes": "the central atom M", "here": "Ti"}, {"series": "on hydroxylated monoclinic HfO₂(001), with 7.6 bridging OH per nm²: first TiL₄ binds at O–H and loses L as HL; and in this step H₂O replaces the grafted group's L with OH, releasing HL", "what_changes": "the ligand L", "here": "Cl"}], "method": {"slab": "The slab was cut from the bulk crystal, with 4 trilayers, of which the lowest is held. Water was split on it, at places that were sought with the learned potential PET-MAD and ranked in r²SCAN+rVV10. Its back has the same ending, which is held too. The cell has r²SCAN+rVV10's own lattice constants. For this record DFT relaxed all but the 36 held atoms of the slab's 123 (Hf₃₂TiH₁₅O₇₂Cl₃), in a periodic cell of 10.18 by 10.37 Å at 90° (1.06 nm²) that is 27.5 Å high. Any DFT that went into making the slab beforehand, as for its lattice constants, was done in our DFT code, another plane-wave PAW code.", "dft": "Plane-wave PAW DFT in VASP 6.6.1, with a cutoff of 500 eV, the Γ point alone, Gaussian smearing of 0.01 eV and a dipole correction. Each gas is one molecule in a box, at the same cutoff. The PAW datasets are VASP's Cl_h, H_GW, Hf_sv_GW, O_GW_new and Ti_sv_GW, whose projectors are applied in real space on slabs. Structures were converged on r²SCAN+rVV10's own forces, to 0.03 eV/Å unless a doubt says otherwise, by our optimiser, in which a learned potential only chooses the next point. Each energy is then a single point from a fresh start, with its total moment held at a whole number. Where a closed shell on a slab had orbitals that polarise easily, or a narrow gap, a start with opposed moments was tried too, and a triplet if that won, if the gap was narrow or, in r²SCAN+rVV10, if one atom had filled and empty levels close together. A molecule with a small gap was tried at other total moments. Other methods began from r²SCAN+rVV10's moments, and on a slab kept an open shell's total. The lowest state is given, and that search can miss a lower one. The values in HSE06-D3(BJ), rev-vdW-DF2 and RPBE are such single points on r²SCAN+rVV10's structures, and not those methods' own minima or saddles. RPBE has no dispersion term, so can put a state that dispersion binds, as it does a large adsorbed molecule, far too high. Short launches in RPBE start each run, seed its spins, and print the charges of r²SCAN+rVV10's orbitals, which they then hold still. Their energies and forces, of which VASP can warn, aren't used.", "search": "Paths were searched with the potential PET-MAD (PET-MAD-S 1.6, learned from r²SCAN without spin), with D3(BJ) added. From 11 choices of reacting atoms it relaxed 219 poses with the bonds half made, tried to climb from 40 of them to saddles, and drove the bonds from 20 other starts, and found 4 paths, repeats included. The choices were of these sorts: at the grafted Ti, with the molecule's hydrogen going straight to the Cl; at the grafted Ti, with the molecule's proton passed on by an OH bonded to two Hf; at the grafted Ti, with the molecule's proton passed on by an OH bonded to two Hf and one Ti. A second learned potential made 171 further searches for saddles and relaxed 200 poses of the adsorbed gas. 5 of the lowest paths were then tried in DFT. A path, or another reaction altogether, may exist.", "zero_point_terms": "They are harmonic, from the vibrations of 12 atoms at and around the reacting bonds, with all the others held. Each is for r²SCAN+rVV10's own states, and needn't suit a method whose value is between others. DFT's are from central differences of 0.03 Å, which soften the turning of an X–H, so that a free H₂'s or HF's reads up to about 200i cm⁻¹. "}, "known_errors": ["This sort of step missed our check against measurements. Against 4 measured apparent activation energies, of silanes with silica's OH and of water with Al–CH₃, with zero-point terms added, r²SCAN+rVV10 was off by 0.27 eV on average (31% of their mean size), and too low in 2. On the same structures the error was 0.26 eV (30%) in HSE06-D3(BJ), 0.28 eV (33%) in rev-vdW-DF2, 0.48 eV (56%) in RPBE. Of 5 differences over 0.3 eV between those cases, r²SCAN+rVV10 had the right sign in 3, and was off by 0.45 eV (55%) on average. One reference was measured in supercritical CO₂, and one is our slope through two measured rates. No barrier of a metal precursor, or on a nitride, was checked. As a rough test of energies, one molecule's ligand exchanges in r²SCAN+rVV10 released this share of a whole cycle's measured heat, which includes the film's condensation: 72% for Al₂O₃. These checks, and any counts of repeated searches, are from calculations in our DFT code, another code. On our DFT code's structures for 81 cases, VASP's barriers and energies differed from that code's by a mean 0.016 eV in r²SCAN+rVV10 (1.4% of their mean size), by 0.009 eV or less in HSE06-D3(BJ) and RPBE (under 1%), and by 0.031 eV in rev-vdW-DF2 (3%). In the 38 quickest of 64 cases that were repeated whole, r²SCAN+rVV10's values differed by a median 0.013 eV (1%). But three of those searches ended with another path or site, and had values up to fourfold, or 1.5 eV, apart.", "In 97 random steps of this kind, searched with one potential, a second search with twice the tries found a path more than 0.1 eV lower, or one with no barrier, in 16, where barriers averaged 0.9 eV. Three slower ones hadn't ended, and neither search can find a mechanism that wasn't among its routes.", "In our DFT code, a finer k-mesh moved barriers and reaction energies by under 0.01 eV on average (under 1%), and by 0.17 eV at most.", "Energies are electronic ones, extrapolated to no smearing, with no zero-point, thermal or entropy terms and no spin–orbit coupling. They hold for this slab and coverage, and the slab's size wasn't varied for this case."], "reacting_bonds": {"where_the_product's_search_began": "at the grafted Ti, with the molecule's hydrogen going straight to the Cl", "bonds_to_form": ["H125–Cl122", "Ti120–O124"], "bonds_to_break": ["O124–H125"], "bonds_free_to_break_or_stay": ["Hf99–Cl122", "Ti120–Cl122"]}, "outcome": "No path for this step was found, so the barrier is unknown. One search ended thus: “The search hadn't ended after 441 DFT calculations.” The product is the lowest that a separate search with the potential found, relaxed by DFT.", "values": [{"quantity": "barrier", "definition": "No path was found.", "eV": null}, {"quantity": "adsorption energy", "definition": "The energy of the adsorbed complex less that of the reactants apart. It's negative where the gas binds, before it reacts. Only places near the reacting sites were searched.", "eV": {"r²SCAN+rVV10": -1.38, "HSE06-D3(BJ)": -1.25, "rev-vdW-DF2": -1.19, "RPBE": -0.51}, "agreement": "The slab's 3 methods with dispersion agree on the sign, and span 0.19 eV, or 14% of r²SCAN+rVV10's value. RPBE, without dispersion, has the same sign as r²SCAN+rVV10.", "zero_point_term_to_add_eV": {"r²SCAN+rVV10": 0.12}}, {"quantity": "reaction energy", "definition": "The energy of the products apart less that of the reactants apart. It's negative where the step releases energy.", "eV": {"r²SCAN+rVV10": -0.13, "HSE06-D3(BJ)": -0.03, "rev-vdW-DF2": -0.07, "RPBE": -0.1}, "agreement": "The slab's 3 methods with dispersion agree on the sign, and span 0.10 eV, or 77% of r²SCAN+rVV10's value. RPBE, without dispersion, has the same sign as r²SCAN+rVV10.", "zero_point_term_to_add_eV": {"r²SCAN+rVV10": -0.05}}], "notes": ["HSE06-D3(BJ)'s exact exchange is on VASP's coarser grid (PRECFOCK = Fast). "], "states": {"about": "All of these are r²SCAN+rVV10's, unless a key names another method. An atom's number is its place in the cell, and a bonded neighbour is any atom within about 1.3 times the sum of the covalent radii, which at a saddle can be a mere contact. Energies count from the surface before the step, with any arriving gas far away. Stiff vibrations are the harmonic ones above 1300 cm⁻¹, of the atoms around the reacting bonds alone. A slab's gap and edges are those of the whole thin slab at its k-points, surface states and underside included, so they aren't the material's own. Where a molecule has no bound empty level, its LUMO is a state of its box. The dipole is the whole cell's, and is positive where its positive end is on top. Bader's charges are from VASP's smooth valence density, in basins that critic2 found, and in tests lay up to 0.23 e from those of our DFT code (about 6% of Si's, and 10% of H's). ", "in_order": [{"state": "the surface before the step", "is": "a minimum", "lengths_Å": {"Hf99–Cl122": 2.78, "Ti120–Cl122": 2.32}, "stiff_vibrations_per_cm": [3750], "bonded_neighbours_Å": {"Hf99": "O106 1.99, O90 2.07, O88 2.10, O114 2.12, O101 2.17, O81 2.27, Cl122 2.78", "Ti120": "O101 1.93, O105 1.98, O115 2.06, Cl123 2.27, Cl122 2.32, Cl121 2.32", "Cl122": "Ti120 2.32, Hf99 2.78"}, "bader_charges_e": {"Hf99": 2.63, "Ti120": 2.22, "Cl122": -0.62}, "gap_eV": {"r²SCAN+rVV10": 2.95, "HSE06-D3(BJ)": 4.09}, "band_edges_from_the_vacuum_eV": {"r²SCAN+rVV10": {"highest_filled": -7.74, "lowest_empty": -4.79}, "HSE06-D3(BJ)": {"highest_filled": -8.38, "lowest_empty": -4.29}}, "dipole_e_Å": -0.57}, {"state": "the arriving gas", "is": "a molecule of H₂O", "lengths_Å": {"O124–H125": 0.96}, "stiff_vibrations_per_cm": [1629, 3778, 3882], "bonded_neighbours_Å": {"O124": "H125 0.96, H126 0.96", "H125": "O124 0.96"}, "bader_charges_e": {"O124": -1.25, "H125": 0.62}, "homo_lumo_gap_eV": {"r²SCAN+rVV10": 7.19, "HSE06-D3(BJ)": 7.95}}, {"state": "the adsorbed complex", "is": "a minimum off the path, the lowest that was found with the gas whole, which may lie at another site", "energy_eV": -1.38, "lengths_Å": {"O124–H125": 0.98, "O124–Hf100": 2.3, "H126–Cl123": 2.07}, "stiff_vibrations_per_cm": [1540, 3291, 3537, 3731], "bonded_neighbours_Å": {"Hf100": "O89 2.01, O105 2.07, O87 2.09, O104 2.11, O82 2.22, O115 2.23, O124 2.30", "Cl123": "Ti120 2.35", "O124": "H125 0.98, H126 0.99, Hf100 2.30", "H125": "O124 0.98", "H126": "O124 0.99"}, "bader_charges_e": {"Hf100": 2.66, "Cl123": -0.64, "O124": -1.36, "H125": 0.69, "H126": 0.68, "sum over the atoms from the gas": 0.01}, "gap_eV": {"r²SCAN+rVV10": 2.97, "HSE06-D3(BJ)": 4.1}, "dipole_e_Å": -0.48, "other_bonds_since_the_reactants": "Hf100–O124 formed"}, {"state": "the surface after the step", "is": "a minimum", "lengths_Å": {"Ti120–O124": 1.92}, "stiff_vibrations_per_cm": [3742, 3782], "bonded_neighbours_Å": {"Hf99": "O106 2.00, O90 2.08, O114 2.13, O88 2.13, O101 2.17, O124 2.23, O81 2.26", "Ti120": "O124 1.92, O101 1.93, O105 1.96, O115 2.09, Cl123 2.28, Cl121 2.35", "O124": "H126 0.96, Ti120 1.92, Hf99 2.23"}, "bader_charges_e": {"Hf99": 2.65, "Ti120": 2.27, "O124": -1.3}, "gap_eV": {"r²SCAN+rVV10": 3.11, "HSE06-D3(BJ)": 4.28}, "band_edges_from_the_vacuum_eV": {"r²SCAN+rVV10": {"highest_filled": -7.52, "lowest_empty": -4.41}, "HSE06-D3(BJ)": {"highest_filled": -8.16, "lowest_empty": -3.89}}, "dipole_e_Å": -0.41, "other_bonds_since_the_reactants": "Hf99–O124 formed"}, {"state": "the leaving gas", "is": "a molecule of HCl", "lengths_Å": {"H125–Cl122": 1.28}, "stiff_vibrations_per_cm": [2975], "bonded_neighbours_Å": {"Cl122": "H125 1.28", "H125": "Cl122 1.28"}, "bader_charges_e": {"Cl122": -0.3, "H125": 0.3}, "homo_lumo_gap_eV": {"r²SCAN+rVV10": 7.79, "HSE06-D3(BJ)": 8.3}}]}, "structures": {"about": "Positions in Å of the reacting groups and the atoms that hold them, with the vacuum along +z. The slab is periodic in its plane, so two bonded atoms may be printed a cell apart. The minima and saddles are r²SCAN+rVV10's.", "the surface before the step": "O81 2.72 6.47 14.16; O88 3.19 3.96 14.46; O90 4.99 6.94 15.21; Hf99 3.76 5.41 15.87; O101 5.63 4.38 16.26; O105 7.39 6.35 16.74; O106 2.20 6.39 16.63; O114 2.93 3.80 16.97; O115 7.98 3.87 17.05; Ti120 6.47 5.01 17.88; Cl121 5.62 3.13 18.93; Cl122 4.67 6.40 18.31; Cl123 7.82 5.56 19.62", "the surface after the step": "O81 2.71 6.47 14.17; O88 3.20 3.95 14.45; O90 4.98 6.97 15.21; Hf99 3.76 5.43 15.88; O101 5.64 4.38 16.14; O105 7.36 6.36 16.74; O106 2.20 6.41 16.67; O114 2.91 3.81 16.97; O115 7.95 3.92 17.10; Ti120 6.34 5.07 17.80; Cl121 5.55 3.11 18.82; Cl123 7.29 5.83 19.72; O124 4.68 6.04 17.82; H126 4.11 6.04 18.60"}, "run_times": ["search for the lowest product with the learned potential PET-MAD and D3(BJ), 2 runs (125 to 126 atoms): 373 to 458 s each on 16 vCPUs (AMD EPYC).", "first guesses at the step's saddles with the learned potential PET-MAD and D3(BJ), 2 runs (125 to 126 atoms): 508 to 732 s each on 16 vCPUs (AMD EPYC).", "relaxations with a learned potential, and not DFT, 3 runs (123 to 126 atoms): 41 to 65 s each on one shared H100.", "checks of the proposed structures with the learned potential PET-MAD and D3(BJ), 3 runs (125 to 126 atoms): 36 to 347 s each on 8 vCPUs (AMD EPYC, Intel Xeon).", "r²SCAN+rVV10 relaxation in VASP, with the learned potential PET-MAD choosing the steps, 12 runs (120 to 126 atoms): 458 to 1,345 s each on 32 vCPUs (AMD EPYC, Intel Xeon).", "r²SCAN+rVV10 single point in VASP, after a rough start in RPBE, 12 runs (120 to 126 atoms): 559 to 1,247 s each on 32 vCPUs (AMD EPYC, Intel Xeon).", "r²SCAN+rVV10 relaxation of a molecule in VASP, with the learned potential PET-MAD choosing the steps, 3 runs (2 to 5 atoms): 63 to 191 s each on 8 vCPUs (AMD EPYC, Intel Xeon).", "r²SCAN+rVV10 single point of a molecule in VASP, after a rough start in RPBE, 3 runs (2 to 5 atoms): 86 to 210 s each on 8 vCPUs (AMD EPYC, Intel Xeon).", "relaxations with the learned potential PET-MAD and D3(BJ), 2 runs (123 to 124 atoms): 202 to 294 s each on 16 vCPUs (AMD EPYC).", "search for the step's paths with the learned potential PET-MAD and D3(BJ) (126 atoms): 6,927 s on 16 vCPUs (AMD EPYC).", "searches for saddles and their ends with a learned potential, and not DFT, 3 runs (126 atoms): 48 to 722 s each on one shared H100.", "turning groups about their bonds, with no energies: 3 s on 4 vCPUs (AMD EPYC).", "r²SCAN+rVV10 search for saddles and their ends in VASP, with the learned potential PET-MAD choosing the steps (126 atoms): 86,587 s on 32 vCPUs (Intel Xeon).", "rev-vdW-DF2 single point of a molecule in VASP, after a rough start in RPBE, 2 runs (2 to 3 atoms): 31 to 40 s each on 8 vCPUs (AMD EPYC).", "RPBE single point of a molecule in VASP, after a rough start in RPBE, 2 runs (2 to 3 atoms): 17 to 21 s each on 8 vCPUs (AMD EPYC).", "HSE06-D3(BJ) single point of a molecule in VASP, after a rough start in RPBE, 2 runs (2 to 3 atoms): 25 to 27 s each on 8 vCPUs (AMD EPYC).", "rev-vdW-DF2 single point in VASP, after a rough start in RPBE, 3 runs (123 to 126 atoms): 624 to 1,192 s each on 16 vCPUs (AMD EPYC).", "RPBE single point in VASP, after a rough start in RPBE, 3 runs (123 to 126 atoms): 457 to 849 s each on 16 vCPUs (AMD EPYC, Intel Xeon).", "HSE06-D3(BJ) single point in VASP, after a rough start in RPBE, 3 runs (123 to 126 atoms): 10,942 to 12,776 s each on 32 vCPUs (AMD EPYC).", "r²SCAN+rVV10 force constants by finite differences in VASP, 3 runs (123 to 126 atoms): 5,488 to 7,295 s each on 32 vCPUs (AMD EPYC, Intel Xeon).", "r²SCAN+rVV10 force constants by finite differences in VASP, 2 runs (2 to 3 atoms): 250 to 363 s each on 8 vCPUs (AMD EPYC)."]}